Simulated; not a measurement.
{"formula": "Y3CuGeS7", "space_group": "P6_3", "property": "surface energy and band edges", "of": {"face": "(0 0 0 1)", "terminations": ["Ge, with 3 S at 0.93 Å beneath it as cut", "S, with 3 Y at 1.21 Å beneath it as cut"]}, "method": {"name": "r²SCAN on a slab, with HSE06 for the band edges that are marked so", "program": "dft", "known_error": "We haven't tested such a face's values against measurement."}, "notes": ["The surface stress is rough: in our test on one face of a metal, it went from 0.8 to 1.9 N/m with the mesh and the thickness.", "The cut isn't flat, but goes round some atoms.", "The cut breaks 10.7 Y–S (2.80 to 3.31 Å) and 2.4 Ge–S (2.19 Å) bonds per nm², besides 1.2 Cu–Cu (2.93 Å) contacts, for the two new faces together.", "The slab's two sides differ, so its energy and stress are their means, and any pair of numbers is in the order of the terminations.", "The slab is bare and stoichiometric. A learned potential (PET-OMat) chose its cut and starting positions, from which r²SCAN relaxed it, with its middle held. A reconstruction may have been missed.", "The remaining notes are on the crystal's structure and ground state.", "r²SCAN puts Cu's and Ag's filled d levels too high, so such a compound's gap is typically 0.6 to 1.1 eV too narrow, and can close."], "caution": "Some of these results are doubtful; see the notes after them.", "values": {"mean_surface_energy_J_per_m2": 0.77, "ionisation_energy_eV": null, "electron_affinity_eV": null, "mean_tensile_surface_stress_averaged_over_directions_N_per_m": 1.2, "outer_atoms_move_out_from_slab_middle_A": [{"Ge": -0.46}, {"S": -0.17}]}, "structure": {"cell": {"a": 9.844, "c": 5.855}, "sites": [["Y", "6c", 0.1359, 0.3582, 0], ["Cu", "2a", 0, 0, 0.0673], ["Ge", "2b", "1/3", "2/3", 0.4185], ["S", "2b", "1/3", "2/3", 0.7929], ["S", "6c", 0.0987, 0.577, 0.2593], ["S", "6c", 0.1013, 0.2581, 0.5462]], "relaxed_in": "r²SCAN", "starting_structure": "a calculated one from the Materials Project", "slab": {"atoms": 72, "thickness_A": 17.6, "surface_cell": {"a": 9.84, "b": 9.84, "gamma": 120.0}}}, "ground_state": {"method": "r²SCAN", "program": "dft", "energy_above_hull_meV_per_atom": 0, "magnetic_order": "none"}, "notes_on_the_results": {"notes": ["Once relaxed, the slab seems to have an electric field inside, which tilts its levels from one face to the other. So its levels are unreliable, and aren't given as values.", "The slab has no gap, because its faces have states of their own or charge passes between them. Moments or a larger reconstruction could open a gap and lower the energy."]}, "run_times": {"this_property": ["The learned potential PET-OMat, first guess at the structure, which DFT may not use (24 atoms): 8 s on 4 vCPUs (Intel Xeon).", "The learned potential PET-OMat, screening and relaxations of candidate slabs, 4 runs (at most 128 atoms): from 74 s (1 face) to 9.3 min (14 faces) on 16 vCPUs (AMD EPYC), summing to 15 min.", "r²SCAN relaxation in a fixed cell, 7 runs (cell with vacuum): from 24 s (48 atoms, 6 k-points, 5 steps) to 93 s (72 atoms, 9 k-points, 7 steps) on 16 vCPUs (AMD EPYC), summing to 5.7 min.", "r²SCAN single point, 23 runs: from 13 s (48 atoms, 6 k-points, cell with vacuum) to 8.2 min (120 atoms, 25 k-points, cell with vacuum) on 16 vCPUs (AMD EPYC), summing to 42 min.", "r²SCAN single point, 5 runs (24 atoms): from 17 s (45 k-points) to 41 s (28 k-points) on 4 vCPUs (AMD EPYC), summing to 2.4 min.", "r²SCAN single point with band energies, 2 runs (72 atoms, 12 k-points, bands at 18 k-points, cell with vacuum): 2.2 min each on 16 vCPUs (AMD EPYC).", "r²SCAN single point with band energies (24 atoms, 36 k-points, bands at 1 k-point): 26 s on 4 vCPUs (AMD EPYC).", "HSE06 single point with band energies (24 atoms, 36 k-points, bands at 3 k-points): 63 s on 16 vCPUs (AMD EPYC).", "HSE06 single point, 3 runs (48 atoms, cell with vacuum): from 99 s (6 k-points) to 2.9 min (9 k-points) on 16 vCPUs (AMD EPYC), summing to 6.3 min.", "Together these used 20 vCPU-hours.", "These runs were for 8 cuts of its faces together."]}}